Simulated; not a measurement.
{"formula": "AuInSe2", "space_group": "P4_2/m", "property": "relaxed structure and formation energy", "method": {"name": "r²SCAN+rVV10", "program": "our DFT code"}, "notes": ["A learned potential took the relaxation's first steps, and DFT finished it. No distortion of lower symmetry was looked for, except any that an order of spins or orbitals brings, so the crystal may be unstable against one.", "The values with spin–orbit coupling rest on a further run, with no atom moved. All the others leave it out. In our tests on six compounds, our DFT code and VASP differed by 0.01 eV per atom on average in the coupling's effect on the formation energy.", "The hull is built from a list of measured and predicted phases of these elements, in the same method. Most of those were relaxed by a learned potential and then loosely by DFT, which in a few left the potential's cell as it was.", "In our tests the cohesive energies of 22 transition metals missed by 0.4 eV per atom on average, and a compound carries its elements' errors in proportion.", "The formation energy is relative to fcc Au, fcc In and trigonal Se.", "The gap in r²SCAN+rVV10 is typically 20 to 30% too narrow, by our tests."], "values": {"formation_energy_eV_per_atom": -0.379, "energy_above_hull_meV_per_atom": 64, "cohesive_energy_eV_per_atom": 3.34, "band_gap_eV": 2.38, "gap_is_direct": false, "least_direct_gap_eV": 2.76, "density_g_per_cm3": 6.46, "volume_Å3_per_atom": 30.18, "magnetic_order": "none", "formation_energy_with_spin_orbit_eV_per_atom": -0.365, "band_gap_with_spin_orbit_eV": 2.28, "least_direct_gap_with_spin_orbit_eV": 2.69, "dimensions_of_bonding": 3, "is_polar": false, "nearest_neighbours_Å": {"Au–Se": 2.42, "In–Se": 2.64}, "neighbours": {"Au": "2 Se at 2.42 Å (180° apart) and 4 In at 3.42 Å", "In": "4 Se at 2.64 Å and 4 Au at 3.42 Å [InSe₄ tetrahedron, angles 98 to 115°]", "Se": "1 Au at 2.42 Å and 2 In at 2.64 Å"}, "shortest_distances_of_other_pairs_Å": {"In–In": 3.46}, "lowest_mixture_of_other_formulas": [{"formula": "In2Se3", "space_group": "I4_1/amd", "share_of_atoms": 0.625, "formation_energy_eV_per_atom": -0.674, "structure_is_by_analogy": true}, {"formula": "AuSe", "space_group": "C2/m", "share_of_atoms": 0.25, "formation_energy_eV_per_atom": -0.088, "structure_is_from": "the Materials Project"}, {"formula": "Au", "share_of_atoms": 0.125}], "energy_above_that_mixture_meV_per_atom": 64}, "structure": {"cell": {"a": 5.904, "c": 6.926}, "sites": [["Au", "2c", 0, 0.5, 0], ["In", "2e", 0, 0, 0.25], ["Se", "4j", 0.2753, 0.1963, 0]], "relaxed_in": "r²SCAN+rVV10", "before_relaxation": {"source": "a calculated one from the Open Quantum Materials Database", "space_group": "P4_2/m", "cell": {"a": 6.165, "c": 6.739}, "sites": [["Au", "2c", 0, 0.5, 0], ["In", "2e", 0, 0, 0.25], ["Se", "4j", 0.2635, 0.2031, 0]]}}, "notes_on_the_results": {"notes": ["Through its 4 Se, In shares edges with 2 In. That count leaves out Au.", "Another structure of this formula, one from OQMD in space group I-42m, lies 49 meV per atom below the crystal. That structure has a formation energy of −0.428 eV per atom and 27.8 Å³ per atom, and is listed with 8 atoms in its primitive cell. On its own mesh of k-points, that structure's gap is 1.8 eV in r²SCAN+rVV10.", "No moments survive from a start with parallel spins.", "The band gap is indirect, from R to Γ. The least direct gap lies at a point near k = (0.5, 0.5, 0.46). Here k is in the reciprocal axes of the conventional cell."], "on_the_method": {"known_error": "On compounds with a large volume per atom in our tests, it missed measured formation enthalpies by 0.06 eV per atom and volumes by 1.7% on average. Its competing phases and elements may have used any of our builds. Put on one zero, their energies agreed within 0.13 meV per atom in nine of ten, but about one magnetic run in fifty ended in another state."}}, "run_times": {"relaxation_and_ground_state": ["The learned potential PET-MAD, first guess at the structure, which DFT may not use (8 atoms): 11 s on 4 vCPUs (AMD EPYC).", "Our DFT code, r²SCAN+rVV10 single point, 3 runs (8 atoms): from 7 s (36 k-points) to 12 s (150 k-points) on 4 vCPUs (AMD EPYC), summing to 28 s.", "Our DFT code, r²SCAN+rVV10 relaxation (8 atoms, 36 k-points, 6 steps): 15 s on 4 vCPUs (AMD EPYC).", "Our DFT code, r²SCAN+rVV10 single point with band energies, 4 runs (8 atoms, 36 k-points): from 6 s (bands at 6 k-points) to 15 s (bands at 54 k-points) on 4 vCPUs (AMD EPYC), summing to 43 s.", "Our DFT code, r²SCAN+rVV10+SOC single point with band energies (8 atoms, 36 k-points, bands at 10 k-points): 8 s on 16 vCPUs (AMD EPYC).", "Together these used 8.6 vCPU-minutes."]}}